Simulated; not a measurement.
{"formula": "Y3AuZn", "space_group": "Cmcm", "property": "magnetic ground state among collinear orders", "method": {"name": "r²SCAN", "program": "dft", "known_error": "On metals with no moment on V to Ni or in an f shell in our tests, it told rightly whether a magnet has a net moment or is an antiferromagnet in 4 of 7, gave moments to 7 of 18 that have no magnetic order, and made weak magnets' moments several times too large. Its competing phases and elements may have used any of our builds. Put on one zero, their energies agreed within 0.13 meV per atom in nine of ten, but about one magnetic run in fifty ended in another state."}, "notes": ["The moments are spins alone, and a site's is that within a sphere whose radius is about 0.4 of its atom's shortest bond.", "A label such as Y1 counts that element's sites, in the structure's order.", "The values with spin–orbit coupling rest on a further run, with no atom moved and the spins started along c. All the others leave it out.", "r²SCAN can give a metal moments that are too large, or that the real one lacks, and can choose the wrong order."], "caution": "Some of these results are doubtful; see the notes after them.", "structure": {"cell": {"a": 5.051, "b": 19.541, "c": 5.075}, "sites": [["Y", "4c", 0, 0.0667, 0.25], ["Y", "4c", 0, 0.2486, 0.25], ["Y", "4c", 0, 0.43, 0.25], ["Au", "4c", 0, 0.6601, 0.25], ["Zn", "4c", 0, 0.8442, 0.25]], "relaxed_in": "r²SCAN", "starting_structure": "a calculated one from the Alexandria database"}, "values": {"magnetic_order": "antiferromagnetic", "kind_of_order_is_decided_in_this_method": true, "net_moment_μB_per_formula_unit": 0.0, "site_moments_μB": {"Y1": [0.25, -0.25]}, "with_spin_orbit": {"sizes_of_spin_moments_μB": {"Y": {"from": 0.01, "to": 0.26}}}, "without_it_on_the_same_k_points": {"sizes_of_spin_moments_μB": {"Y": {"from": 0.01, "to": 0.25}}}, "list_of_orders": [{"order": "the ground state's order (spins opposed in half of the Y1–Y1 pairs at 5.08 Å)", "energy_meV_per_magnetic_atom": -14.9}, {"order": "spins opposed in half of the Y1–Y1 pairs at 5.08 Å, half of the Y3–Y3 pairs at 5.08 Å and none of the Y1–Y3 pairs at 7.07 Å", "energy_meV_per_magnetic_atom": -10.2}, {"order": "spins opposed in none of the Y1–Y1 pairs at 5.08 Å, none of the Y3–Y3 pairs at 5.08 Å and all of the Y1–Y3 pairs at 7.07 Å (0.2 μB on Y)", "energy_meV_per_magnetic_atom": -7.6}, {"order": "parallel spins (0.2 μB on Y)", "energy_meV_per_magnetic_atom": 0}]}, "ground_state": {"method": "r²SCAN", "program": "dft", "energy_above_hull_meV_per_atom": 67}, "notes_on_the_results": {"notes": ["By their coarse meshes of k-points, the list's energies can be several meV off.", "Spins are parallel out to 3.64 Å, and opposed in all of the Y1–Y1 pairs at 5.05 Å and in none at 5.07 Å.", "This is the lowest state found from 22 collinear starts. The list's distances and energies, per magnetic atom, are from rougher runs with fewer k-points, on the structure relaxed from parallel spins. With the two compared states relaxed and with the full k-points, this state lies 20 meV per magnetic atom below parallel spins. The list leaves out further states, from −0.1 up. The atoms that count as magnetic here are 1/3 of the Y."]}}